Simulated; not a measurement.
{"title": "Selective deposition: binding and first reactions of Hf(OiPr)₄ [tetraisopropoxohafnium] on bare C54-TiSi₂(001)", "notation": "A star marks what is bound to the surface. OiPr is isopropoxo.", "series": [{"series": "Selective deposition: Hf(OiPr)₄ [tetraisopropoxohafnium] on each surface", "what_changes": "the surface"}, {"series": "Selective deposition: each precursor on bare C54-TiSi₂(001)", "what_changes": "the precursor"}], "method": {"slab": "The slab was cut from the bulk crystal, with 4 atomic layers. The lowest 2 are held at the bulk's places. For this record DFT relaxed all but the 48 held atoms of the slab's 96 (Ti₃₂Si₆₄), in a periodic cell of 12.55 by 12.62 Å at 98° (1.57 nm²) that is 30 Å high.", "dft": "Plane-wave PAW DFT, with a cutoff of 540 eV (around which the plane waves fade out), a 3×3 mesh of k-points centred on Γ, Gaussian smearing of 0.2 eV and a dipole correction. Each gas is one molecule in a box, at the same cutoff. Structures were converged on r²SCAN+rVV10's own forces, to 0.03 eV/Å unless a doubt says otherwise, by our optimiser, in which a learned potential only chooses the next point. Each energy is then a single point with a search for lower electronic states, magnetic ones included. The values in optB88-vdW, rev-vdW-DF2 and RPBE are such single points on r²SCAN+rVV10's structures, and not those methods' own minima or saddles. RPBE has no dispersion term, so can put a state that dispersion binds, as it does a large adsorbed molecule, far too high.", "search_for_poses": "Poses of the whole molecule were proposed by the learned potential PET-MAD-S 1.6.0 and another learned potential, from 240 starts and by brief heating. DFT relaxed 7 of the lowest. The bound state is the lowest that stayed whole, of those and of the reactions' own starts, and a lower one may exist.", "search_for_reactions": "The sorts of reaction were chosen by rule, from the molecule's groups and the face's sites. Each was searched with the potential PET-MAD (PET-MAD-S 1.6, learned from r²SCAN without spin), with D3(BJ) added, from many docked starts at a few sites of each kind and from the lowest poses, by climbing from half-made bonds and by driving them. DFT followed the likeliest paths of the likeliest sorts, going by their tops and by how firmly their products are held. A product is its own path's, and a lower one may lie at another site. A saddle has a negative curvature in DFT, and was followed down on both sides. No barrier was searched for between the gas, the bound state and a path's own start. A lower path, or another reaction altogether, may exist.", "warnings": "The optimiser's points go through the program's interface for dynamics, which can warn of a trajectory's energy whenever the search jumps to an unrelated structure. A real change of electronic state at a given structure shows against its single point, and is then listed as a doubt.", "states": "All of these are r²SCAN+rVV10's, unless a key names another method. An atom's number is its place in the cell, and a bonded neighbour is any atom within about 1.3 times the sum of the covalent radii, which at a saddle can be a mere contact. Energies count from the surface before the step, with any arriving gas far away. An imaginary wavenumber is from DFT's curvature along a direction that the optimiser's model gave, so its size is a lower limit. Where a molecule has no bound empty level, its LUMO is a state of its box. A d band's centre is taken from 10 eV below the Fermi level to 5 eV above. The dipole is the whole cell's, and is positive where its positive end is on top. Lists of vibrations hold the other atoms still, and so can give a smaller imaginary one. Positions are those of the molecule and the atoms that hold it, with the vacuum along +z."}, "known_errors": ["This method's transition states missed our check against measurements: r²SCAN+rVV10 put 18 of 19, mostly of small molecules on silicon and metals, lower against the gas than experiments do, and was off by 0.38 eV on average (76% of their mean size, or 3.7 decades in a rate at 250 °C), and rev-vdW-DF2 by 0.30 eV (59%). A second check judged r²SCAN+rVV10's mean errors by pass marks that we fixed beforehand. Its measurements are mostly of small molecules, and its desorptions mostly of weakly bound ones, near 200 K. The 55 free-energy barriers to desorption from metals were 22% off, mostly too high, which passes, but is no better than guessing one value for all (rev-vdW-DF2 was 30% off, mostly too low, and misses). Without Au and Ag r²SCAN+rVV10's error is 32%, which would miss. The 31 on bare oxides and graphite were 18% off, which passes (rev-vdW-DF2 was 29% off, and misses). The 20 prefactors of desorption were 1.5 decades off, mostly too high, which only just passes, but is no better than guessing one value for all. The 16 free-energy barriers to a first reaction on metals were 26% off, mostly too low, which misses (rev-vdW-DF2 was 26% off, mostly too low, and misses). The 14 free-energy barriers to a layer's decomposition on metals were 51% off, mostly too high, which misses, and is no better than guessing one value for all (rev-vdW-DF2 was 50% off, and misses). The worst was four times too high, in a perfect layer that left its fragments no free site, and 3 more layers gave no value. The 10 chances that a precursor reacts at a collision were 4.2 decades off, too high in 8, which misses, and is no better than guessing one value for all (rev-vdW-DF2 was 4.0 decades off, too high in 8, and misses). About half of those references are our estimates from the dose that saturates a face, whereas the calculation is for its best site. The 12 chances that H₂ or CH₄ reacts at a collision with a metal were 1.6 decades off, too high in 12, which passes (rev-vdW-DF2 was 1.0 decades off, too high in 10, and passes). The 43 full layers' densities were 27% off, which misses. On metals the outcome was right for 42 of 43 molecules that react on heating, and 18 of 27 that leave whole, which misses. Another 5 of its slowest cases hadn't ended. No rate was checked for a precursor of Mo, Ru or Hf, on a native oxide, or for any precursor on a layer.", "In r²SCAN+rVV10, 39 bound states moved by 0.02 eV on average (1% of the binding), and by 0.2 eV at most. The tops of 34 fastest reactions moved by 0.11 eV (11% of the barrier): four were lower by 0.1 to 0.5 eV, and three were higher, the worst by 0.8 and 1.2 eV. Once a slower reaction's top fell by 0.5 eV, which made it the fastest. Both searches share their potentials and their rules for sites, so they can miss the same path.", "Outside the rates, energies are electronic ones, extrapolated to no smearing, with no zero-point, thermal or entropy terms and no spin–orbit coupling. They hold for this slab and coverage, and the slab's size wasn't varied for this case.", "The face is one ideal slab, without steps, defects or impurities other than any that its description names, and it carries one such molecule in each cell.", "These are calculated steps on ideal slabs, and no forecast of whether or where a film grows, even where the methods agree. A rule that we built on such steps called 22 of 50 published cases of selective deposition rightly (44%), where always saying “no selectivity” gets 25.", "The TiSi₂(001) slab isn't in its lowest form. The values here count from the slab as it was prepared, unless they say otherwise. We didn't test whether a state has taken a lower form."], "doubts": ["Some of these results are doubtful; see the notes after them."], "binding": {"value": {"quantity": "adsorption energy, which is negative where it binds. With its sign turned it's the barrier to desorption, if none lies in the way of adsorption", "eV": {"r²SCAN+rVV10": -4.17, "optB88-vdW": -4.07, "rev-vdW-DF2": -3.83, "RPBE": -0.66}, "agreement": "The slab's 3 methods with dispersion agree on the sign, and span 0.34 eV, or 8% of r²SCAN+rVV10's value. RPBE, without dispersion, has the same sign as r²SCAN+rVV10."}, "relaxed_poses_above_the_lowest_in_r²SCAN+rVV10_eV": "0.00, 0.04, 0.08, 0.09, 0.10, 0.12, 0.31. These are the relaxations' own energies, before any search for a lower magnetic state.", "held_by": "2 bonds between its O and the face's Ti and 2 bonds between its Hf and the face's Si", "shortest_distances_Å": {"its O to the face's Ti": 2.0, "its Hf to the face's Si": 2.81}, "its_most_stretched_bond": "Hf–O, by 13%", "states": {"the surface alone": {"bonded_neighbours_Å": {"Ti74": "8 Si at 2.51 to 2.86", "Ti79": "8 Si at 2.51 to 2.86"}, "bader_charges_e": {"Ti74": 1.23, "Ti79": 1.23}, "work_function_eV": 3.84, "d_band_centres_from_the_fermi_level_eV": {"Ti74": 0.67, "Ti79": 0.67}, "dipole_e_Å": 0.05}, "the free molecule": {"bonded_neighbours_Å": {"Hf97": "O112 1.92, O123 1.92, O134 1.92, O101 1.92", "O112": "C110 1.40, Hf97 1.92", "O134": "C132 1.40, Hf97 1.92"}, "bader_charges_e": {"Hf97": 2.64, "O112": -1.27, "O134": -1.27}, "homo_lumo_gap_eV": {"r²SCAN+rVV10": 5.94}}, "the bound molecule": {"bonded_neighbours_Å": {"Ti74": "O112 2.00, 8 Si at 2.63 to 2.93", "Ti79": "O134 2.00, 8 Si at 2.63 to 2.93", "Hf97": "O123 1.96, O101 1.96, O134 2.16, O112 2.16, Si92 2.81, Si88 2.81", "O112": "C110 1.45, Ti74 2.00, Hf97 2.16", "O134": "C132 1.45, Ti79 2.00, Hf97 2.16"}, "bader_charges_e": {"Ti74": 1.43, "Ti79": 1.43, "Hf97": 2.44, "O112": -1.25, "O134": -1.25, "sum over the atoms from the gas": -0.37}, "work_function_eV": 3.31, "dipole_e_Å": 0.49}}, "vibrations": {"method": "r²SCAN+rVV10, harmonic, with imaginary wavenumbers written as negative", "moving_atoms": "C12H28HfO4Si2", "zero_point_energy_less_the_reactants_eV": 0.03, "wavenumbers_per_cm": [3115, 3114, 3111, 3110, 3105, 3103, 3098, 3098, 3092, 3092, 3079, 3079, 3077, 3077, 3019, 3019, 3018, 3018, 3013, 3012, 3003, 3002, 2977, 2975, 2939, 2935, 2863, 2862, 1519, 1519, 1498, 1497, 1487, 1487, 1479, 1478, 1478, 1476, 1470, 1468, 1464, 1464, 1451, 1448, 1398, 1397, 1387, 1387, 1381, 1380, 1373, 1372, 1366, 1365, 1351, 1351, 1346, 1345, 1313, 1313, 1192, 1191, 1161, 1155, 1154, 1152, 1151, 1151, 1134, 1134, 1117, 1115, 1002, 989, 938, 938, 935, 934, 927, 927, 924, 921, 896, 895, 847, 846, 824, 821, 579, 569, 550, 549, 484, 477, 431, 427, 423, 418, 407, 407, 383, 342, 331, 330, 314, 308, 280, 278, 270, 266, 251, 249, 245, 245, 229, 222, 219, 211, 200, 194, 190, 171, 170, 163, 155, 138, 137, 137, 119, 116, 108, 98, 87, 84, 69, 67, 52, 48, 46, 43, 42]}, "positions_Å": "Ti74 2.31 11.68 12.59; Ti79 1.32 7.06 12.59; Si88 0.40 9.74 12.44; Si92 3.23 9.00 12.44; Hf97 1.82 9.37 14.83; C98 5.67 8.66 15.27; C99 4.48 7.99 15.97; C100 4.83 7.65 17.40; O101 3.34 8.83 15.94; H102 6.41 7.91 14.96; H103 6.17 9.39 15.90; H104 5.27 9.24 14.41; H105 4.25 7.07 15.42; H106 5.05 8.56 17.97; H107 5.72 7.01 17.44; H108 4.01 7.13 17.89; C109 2.04 12.63 16.61; C110 3.03 12.38 15.49; C111 4.38 11.93 15.99; O112 2.48 11.41 14.56; H113 1.09 12.97 16.21; H114 2.43 13.41 17.27; H115 1.88 11.72 17.19; H116 3.16 13.31 14.91; H117 5.06 11.74 15.16; H118 4.29 11.02 16.59; H119 4.82 12.72 16.61; C120 -2.03 10.08 15.27; C121 -0.84 10.75 15.97; C122 -1.19 11.10 17.40; O123 0.29 9.91 15.93; H124 -2.53 9.35 15.90; H125 -1.64 9.51 14.41; H126 -2.77 10.83 14.96; H127 -0.61 11.67 15.41; H128 -1.41 10.18 17.96; H129 -0.37 11.61 17.89; H130 -2.07 11.74 17.44; C131 -0.74 6.81 16.01; C132 0.61 6.35 15.48; C133 1.61 6.08 16.58; O134 1.15 7.33 14.56; H135 -1.42 7.02 15.19; H136 -0.63 7.72 16.61; H137 -1.17 6.03 16.63; H138 0.46 5.44 14.90; H139 2.55 5.73 16.16; H140 1.22 5.31 17.25; H141 1.79 6.98 17.17"}, "reactions": [{"sort": "scission of one of its C–H bonds", "equation": "Hf(OiPr)₄ → C₁₂H₂₇HfO₄* + H*, by C–H scission", "reacting_bonds": {"where_the_path's_search_began": "at a C bonded to one C and three H, over one Ti atom", "bonds_to_break": ["C131–H136"], "pairs_that_the_search_drew_together": ["H136–Ti73", "C131–Ti73"]}, "outcome": "One saddle was found on the path.", "values": [{"quantity": "barrier, from the bound molecule to the highest saddle", "eV": {"r²SCAN+rVV10": 1.1, "optB88-vdW": 1.11, "rev-vdW-DF2": 1.06, "RPBE": 1.22}, "agreement": "The slab's 3 methods with dispersion span 0.05 eV, or 5% of r²SCAN+rVV10's value."}, {"quantity": "energy of the highest saddle, from the reactants apart", "eV": {"r²SCAN+rVV10": -3.08, "optB88-vdW": -2.96, "rev-vdW-DF2": -2.77, "RPBE": 0.56}, "agreement": "The slab's 3 methods with dispersion agree on the sign, and span 0.31 eV, or 10% of r²SCAN+rVV10's value. RPBE, without dispersion, has the opposite sign to r²SCAN+rVV10."}, {"quantity": "reaction energy with all the products on the surface, from the reactants apart", "eV": {"r²SCAN+rVV10": -3.29, "optB88-vdW": -3.2, "rev-vdW-DF2": -2.96, "RPBE": 0.37}, "agreement": "The slab's 3 methods with dispersion agree on the sign, and span 0.33 eV, or 10% of r²SCAN+rVV10's value. RPBE, without dispersion, has the opposite sign to r²SCAN+rVV10."}], "states": [{"state": "the path's start", "is": "a minimum", "energy_eV": -4.04, "lengths_Å": {"C131–H136": 1.1, "H136–Ti73": 2.33, "C131–Ti73": 2.79}, "bonded_neighbours_Å": {"Ti73": "8 Si at 2.55 to 2.88", "C131": "H137 1.09, H135 1.10, H136 1.10, C132 1.53", "H136": "C131 1.10"}, "bader_charges_e": {"Ti73": 1.25, "C131": -0.05, "H136": -0.03, "sum over the atoms from the gas": -0.38}, "work_function_eV": 3.12, "dipole_e_Å": 0.65, "other_bonds_since_the_reactants": "Ti74–O123, Ti77–O101, Si81–Hf97 and Si94–Hf97 formed"}, {"state": "the saddle", "is": "a saddle", "energy_eV": -3.08, "lengths_Å": {"C131–H136": 1.66, "H136–Ti73": 1.81, "C131–Ti73": 2.21}, "imaginary_wavenumber_per_cm": 928, "bonded_neighbours_Å": {"Ti73": "H136 1.81, C131 2.21, 8 Si at 2.61 to 3.11", "C131": "H137 1.10, H135 1.10, C132 1.52, Ti73 2.21", "H136": "Ti73 1.81, Si93 1.83"}, "bader_charges_e": {"Ti73": 1.39, "C131": -0.34, "H136": -0.27, "sum over the atoms from the gas": -0.95}, "work_function_eV": 3.25, "dipole_e_Å": 0.54, "other_bonds_since_the_reactants": "Ti74–O123, Ti77–O101, Si81–Hf97, Si93–H136 and Si94–Hf97 formed"}, {"state": "the path's end", "is": "a minimum", "energy_eV": -3.29, "lengths_Å": {"C131–H136": 2.3, "H136–Ti73": 1.91, "C131–Ti73": 2.17}, "bonded_neighbours_Å": {"Ti73": "H136 1.91, C131 2.17, 8 Si at 2.62 to 3.12", "C131": "H135 1.10, H137 1.10, C132 1.53, Ti73 2.17", "H136": "Si93 1.59, Ti73 1.91"}, "bader_charges_e": {"Ti73": 1.46, "C131": -0.39, "H136": -0.66, "sum over the atoms from the gas": -1.47}, "work_function_eV": 3.37, "dipole_e_Å": 0.43, "other_bonds_since_the_reactants": "Ti74–O123, Ti77–O101, Si81–Hf97, Si93–H136 and Si94–Hf97 formed"}], "vibrations_at_its_top": {"method": "r²SCAN+rVV10, harmonic, with imaginary wavenumbers written as negative", "moving_atoms": "C12H28HfO4Si3Ti", "zero_point_energy_less_the_reactants_eV": -0.13, "wavenumbers_per_cm": [3174, 3115, 3115, 3107, 3107, 3101, 3101, 3100, 3093, 3090, 3088, 3084, 3068, 3034, 3034, 3020, 3017, 3013, 3010, 2986, 2984, 2978, 2956, 2923, 2923, 2911, 2909, 1559, 1511, 1500, 1496, 1485, 1483, 1479, 1478, 1476, 1469, 1466, 1464, 1458, 1448, 1443, 1396, 1393, 1388, 1386, 1380, 1374, 1372, 1368, 1365, 1358, 1357, 1353, 1348, 1346, 1336, 1323, 1192, 1190, 1184, 1177, 1157, 1154, 1143, 1138, 1129, 1118, 1113, 1106, 1016, 996, 966, 945, 940, 937, 929, 927, 926, 923, 918, 912, 860, 849, 829, 822, 820, 622, 552, 549, 535, 509, 474, 451, 447, 434, 421, 408, 407, 393, 364, 349, 343, 333, 331, 317, 305, 299, 289, 283, 272, 268, 257, 254, 246, 241, 235, 232, 229, 224, 213, 201, 197, 193, 185, 181, 173, 170, 163, 155, 145, 139, 127, 120, 116, 107, 105, 103, 87, 83, 65, 57, 53, 42, 39, 29, -934]}, "positions_Å": {"the saddle": "Ti73 0.51 2.40 12.61; Ti74 3.99 -0.72 12.59; Ti77 5.02 3.87 12.58; Si81 3.20 1.88 12.36; Si93 2.14 4.42 12.42; Si94 5.90 1.17 12.43; Hf97 4.49 1.59 14.80; C98 5.21 4.19 16.93; C99 5.72 4.56 15.55; C100 7.24 4.62 15.54; O101 5.23 3.63 14.55; H102 5.49 4.97 17.64; H103 5.64 3.25 17.26; H104 4.13 4.09 16.93; H105 5.32 5.54 15.26; H106 7.66 3.64 15.77; H107 7.58 5.33 16.29; H108 7.61 4.94 14.57; C109 7.40 -0.20 17.39; C110 7.31 0.98 16.44; C111 8.35 0.84 15.32; O112 6.01 1.12 15.94; H113 6.66 -0.10 18.19; H114 8.39 -0.25 17.85; H115 7.22 -1.13 16.86; H116 7.56 1.90 17.00; H117 8.29 1.71 14.64; H118 8.16 -0.10 14.77; H119 9.36 0.80 15.73; C120 4.42 -1.97 16.34; C121 3.30 -1.43 15.48; C122 2.16 -0.84 16.29; O123 3.84 -0.46 14.56; H124 4.83 -1.18 16.97; H125 5.22 -2.37 15.71; H126 4.04 -2.78 16.98; H127 2.89 -2.25 14.87; H128 2.52 -0.03 16.93; H129 1.39 -0.44 15.63; H130 1.72 -1.61 16.92; C131 0.63 2.43 14.81; C132 1.59 2.66 15.97; C133 1.62 4.14 16.35; O134 2.89 2.19 15.71; H135 0.48 1.34 14.68; H136 1.50 3.37 13.77; H137 -0.35 2.87 15.04; H138 1.21 2.10 16.84; H139 2.15 4.30 17.29; H140 0.60 4.52 16.48; H141 2.10 4.72 15.56", "the path's end": "Ti73 0.53 2.39 12.69; Ti74 4.00 -0.74 12.58; Ti77 5.01 3.85 12.57; Si81 3.19 1.83 12.34; Si93 2.16 4.49 12.38; Si94 5.90 1.16 12.43; Hf97 4.44 1.55 14.80; C98 5.03 4.19 16.91; C99 5.59 4.55 15.55; C100 7.11 4.62 15.59; O101 5.14 3.60 14.54; H102 5.29 4.97 17.63; H103 5.46 3.24 17.26; H104 3.95 4.08 16.87; H105 5.19 5.53 15.24; H106 7.53 3.65 15.83; H107 7.42 5.34 16.35; H108 7.51 4.95 14.63; C109 7.37 -0.17 17.42; C110 7.26 1.00 16.46; C111 8.30 0.87 15.34; O112 5.95 1.12 15.96; H113 6.62 -0.09 18.21; H114 8.36 -0.20 17.88; H115 7.21 -1.11 16.89; H116 7.50 1.92 17.02; H117 8.23 1.73 14.66; H118 8.12 -0.07 14.79; H119 9.31 0.84 15.75; C120 4.48 -2.04 16.30; C121 3.34 -1.51 15.47; C122 2.21 -0.94 16.30; O123 3.85 -0.51 14.54; H124 4.88 -1.25 16.94; H125 5.28 -2.41 15.65; H126 4.14 -2.86 16.93; H127 2.94 -2.32 14.85; H128 2.57 -0.14 16.96; H129 1.42 -0.54 15.66; H130 1.79 -1.74 16.92; C131 0.45 2.12 14.84; C132 1.45 2.46 15.95; C133 1.41 3.94 16.31; O134 2.79 2.07 15.66; H135 0.20 1.05 14.90; H136 1.75 3.56 13.60; H137 -0.49 2.65 15.06; H138 1.17 1.89 16.86; H139 1.97 4.14 17.23; H140 0.38 4.27 16.46; H141 1.85 4.54 15.51"}}, {"sort": "scission of its Hf–OiPr bond", "equation": "Hf(OiPr)₄ → Hf(OiPr)₃* + OiPr*, with further changes of bonds", "reacting_bonds": {"where_the_path's_search_began": "with the molecule's Hf brought to a Si atom bonded to two Si and four Ti, and its O to a Si atom bonded to two Si and four Ti", "bonds_to_break": ["Hf97–O123"], "pairs_that_the_search_drew_together": ["Hf97–Si92", "O123–Si88"]}, "outcome": "One saddle was found on the path. Another proposed path has a saddle 0.13 eV lower in r²SCAN+rVV10, but was passed over, as its product was poorer or its other stages higher or not found.", "doubts": ["Some of these results are doubtful; see the notes after them."], "values": [{"quantity": "barrier, from the bound molecule to the highest saddle", "eV": {"r²SCAN+rVV10": 0.82, "optB88-vdW": 0.7, "rev-vdW-DF2": 0.7, "RPBE": 0.7}, "agreement": "The slab's 3 methods with dispersion span 0.12 eV, or 15% of r²SCAN+rVV10's value."}, {"quantity": "energy of the highest saddle, from the reactants apart", "eV": {"r²SCAN+rVV10": -3.35, "optB88-vdW": -3.38, "rev-vdW-DF2": -3.13, "RPBE": 0.04}, "agreement": "The slab's 3 methods with dispersion agree on the sign, and span 0.25 eV, or 7% of r²SCAN+rVV10's value. RPBE, without dispersion, has the opposite sign to r²SCAN+rVV10."}, {"quantity": "reaction energy with all the products on the surface, from the reactants apart", "eV": {"r²SCAN+rVV10": -3.87, "optB88-vdW": -3.86, "rev-vdW-DF2": -3.64, "RPBE": -0.64}, "agreement": "The slab's 3 methods with dispersion agree on the sign, and span 0.23 eV, or 6% of r²SCAN+rVV10's value. RPBE, without dispersion, has the same sign as r²SCAN+rVV10."}], "states": [{"state": "the saddle", "is": "a saddle", "energy_eV": -3.35, "lengths_Å": {"Hf97–O123": 2.87, "Hf97–Si92": 2.63, "O123–Si88": 2.92}, "imaginary_wavenumber_per_cm": 53, "bonded_neighbours_Å": {"Si88": "Si63 2.36, Si92 2.64, Si95 2.74, Ti56 2.46, Ti79 2.61, Ti80 2.69, Ti74 2.71, Hf97 2.62", "Si92": "Si68 2.54, Si88 2.64, Si82 2.74, Si87 2.90, Ti55 2.59, Ti74 2.72, Ti76 2.77, Ti79 2.78, Hf97 2.63", "Hf97": "O101 1.95, O112 2.13, O134 2.14, Si88 2.62, Si92 2.63", "O123": "C121 1.42, Ti80 1.99"}, "bader_charges_e": {"Si88": -0.81, "Si92": -0.76, "Hf97": 2.13, "O123": -1.21, "sum over the atoms from the gas": -0.7}, "work_function_eV": 3.04, "dipole_e_Å": 0.72, "other_bonds_since_the_reactants": "Ti74–O112, Ti79–O134 and Ti80–O123 formed, and Si83–Si95 parted"}, {"state": "the path's end", "is": "a minimum", "energy_eV": -3.87, "lengths_Å": {"Hf97–O123": 4.58, "Hf97–Si92": 2.53, "O123–Si88": 3.63}, "bonded_neighbours_Å": {"Si88": "Si63 2.47, Si95 2.73, Si92 2.83, Si90 2.87, Ti56 2.52, Ti79 2.69, Ti74 2.72, Ti80 2.81, Hf97 2.75", "Si92": "Ti55 2.51, Ti76 2.75, Ti79 2.79, Ti74 2.80, Hf97 2.53, Si68 2.56, Si87 2.70, Si82 2.71, Si88 2.83", "Hf97": "O101 1.94, O134 2.10, O112 2.11, Si92 2.53, Si88 2.75", "O123": "C121 1.40, Ti80 1.82"}, "bader_charges_e": {"Si88": -0.8, "Si92": -0.74, "Hf97": 2.05, "O123": -1.18, "sum over the atoms from the gas": -0.69}, "work_function_eV": 3.03, "dipole_e_Å": 0.74, "other_bonds_since_the_reactants": "Ti74–O112, Ti76–H104, Ti79–O134, Ti80–O123, Si85–Si91, Si86–Si89 and Si88–Hf97 formed, and Si81–Si93, Si82–Si94, Si83–Si95 and Si84–Si96 parted"}], "notes_on_the_results": {"doubts": ["At the path's start Hf97–O123 parted already. No saddle was located for that, and one may lie higher.", "By the path's start, Si83–Si95 parted too. The energies include that.", "By the path's end, Si81–Si93, Si82–Si94 and Si84–Si96 parted too. The energies include that."]}}], "rates": {"about": "Rates are by transition-state theory, from each named method's energies on r²SCAN+rVV10's structures, with a value for each temperature. The spread is the range of the methods' logarithms. rev-vdW-DF2 and optB88-vdW are close kin, so their agreement shows little. Gases are ideal, with their translation, rigid rotation, symmetry number and spin. Calculated vibrations are r²SCAN+rVV10's harmonic ones, of the whole molecule and of the surface's light atoms that it engages. A small imaginary one counts as real, and any under 50 cm⁻¹ is raised to that. Estimated vibrations come from a rule of ours, which turns a gas's rigid motions into soft vibrations and is fitted to calculated ones, so their prefactors are only typical ones. On 919 calculated states, most of them outside that fit, it misses the free energy's thermal part by 12% on average (about 13-fold in a rate at 280 °C), and by far more with bulky ligands, so it's shifted to match a like calculated state where there is one. Every site is taken to cover 0.2 nm², to match the calculated one, to ignore its neighbours and to trap each molecule that strikes it while it's empty. Desorption follows from that by detailed balance. “At once” marks a constant over kT/h, about 10¹³ s⁻¹, where this theory fails and no spread is given. A reaction's rate is how fast an unreacted site is converted for good, if that were its only reaction. A product can fall back until its by-product leaves, or until a further step uses it up, which is assumed to take a second. Only the time that a site spends unreacted is counted, so a rate can exceed that step's. An H atom that splits off an arriving molecule on a metal is assumed not to return. The rate includes the wait for a molecule, so it can't exceed the collisions, and methods that all reach that limit may still differ on the barrier. Tunnelling, other conformers and a weakly bound molecule's free gliding are left out, so the spread isn't the whole error. These are single steps on an ideal face, and not rates of growth.", "celsius": [150, 250, 350, 450], "gas_pressure_Pa": 10, "log10_collisions_with_a_site_per_second": [4.1, 4.1, 4.0, 4.0], "the_whole_molecule": {"vibrations": "calculated", "entropy_of_adsorption_J_per_mol_K_at_250_C_and_1_bar": -295, "desorption": {"log10_prefactor_per_second_at_250_C": 23.2, "arrhenius_activation_energy_eV_at_250_C": {"r²SCAN+rVV10": 4.12, "rev-vdW-DF2": 3.78, "optB88-vdW": 4.02}, "log10_rate_constant_per_second": {"r²SCAN+rVV10": [-25.9, -16.5, -10.1, -5.5], "rev-vdW-DF2": [-21.8, -13.2, -7.3, -3.2], "optB88-vdW": [-24.7, -15.5, -9.3, -4.9], "spread": [4.1, 3.3, 2.8, 2.3]}}, "log10_share_of_sites_taken_if_it_did_not_react": {"r²SCAN+rVV10": [0.0, 0.0, 0.0, 0.0], "rev-vdW-DF2": [0.0, 0.0, 0.0, 0.0], "optB88-vdW": [0.0, 0.0, 0.0, 0.0], "spread": [0.0, 0.0, 0.0, 0.0]}}, "reactions": [{"equation": "Hf(OiPr)₄ → C₁₂H₂₇HfO₄* + H*, by C–H scission", "note": "By r²SCAN+rVV10 at 150 °C its H could return within a second, so its rate holds only if that H is carried off.", "vibrations": "calculated and estimated", "over_its_transition_state_from_the_bound_molecule": {"log10_prefactor_per_second_at_250_C": 12.1, "arrhenius_activation_energy_eV_at_250_C": {"r²SCAN+rVV10": 0.94, "rev-vdW-DF2": 0.9, "optB88-vdW": 0.96}, "log10_rate_constant_per_second": {"r²SCAN+rVV10": [0.9, 3.0, 4.5, 5.5], "rev-vdW-DF2": [1.3, 3.4, 4.8, 5.8], "optB88-vdW": [0.7, 2.8, 4.3, 5.4], "spread": [0.6, 0.6, 0.5, 0.4]}}, "log10_reverse_rate_constant_per_second": {"r²SCAN+rVV10": [10.6, 10.7, 10.8, 10.9], "rev-vdW-DF2": [11.0, 11.0, 11.0, 11.1], "optB88-vdW": [10.3, 10.5, 10.6, 10.7], "spread": [0.7, 0.5, 0.4, 0.4]}, "log10_chance_that_a_colliding_molecule_reacts_before_it_leaves": {"r²SCAN+rVV10": [0.0, 0.0, 0.0, 0.0], "rev-vdW-DF2": [0.0, 0.0, 0.0, 0.0], "optB88-vdW": [0.0, 0.0, 0.0, 0.0], "spread": [0.0, 0.0, 0.0, 0.0]}, "log10_rate_per_site_per_second_if_it_were_the_only_reaction": {"r²SCAN+rVV10": [0.9, 3.0, 3.9, 4.0], "rev-vdW-DF2": [1.3, 3.3, 3.9, 4.0], "optB88-vdW": [0.7, 2.8, 3.8, 4.0], "spread": [0.6, 0.5, 0.1, 0.0]}}, {"equation": "Hf(OiPr)₄ → Hf(OiPr)₃* + OiPr*, with further changes of bonds", "note": "By r²SCAN+rVV10 at 150 °C its product mostly falls back, so its rate rests on the assumed further step, and would be higher if that is quicker, as when its parts move apart on the metal or one of them desorbs.", "vibrations": "calculated", "over_its_transition_state_from_the_bound_molecule": {"log10_prefactor_per_second_at_250_C": 12.6, "log10_rate_constant_per_second": {"r²SCAN+rVV10": [2.8, 4.6, 5.9, 6.8], "rev-vdW-DF2": [4.2, 5.8, 6.9, 7.7], "optB88-vdW": [4.3, 5.9, 6.9, 7.7], "spread": [1.5, 1.3, 1.0, 0.9]}}, "log10_rate_per_site_per_second_if_it_were_the_only_reaction": {"r²SCAN+rVV10": [-2.8, -2.1, -1.6, -1.3], "rev-vdW-DF2": [-1.5, -1.0, -0.7, -0.5], "optB88-vdW": [-1.7, -1.2, -0.9, -0.7], "spread": [1.3, 1.1, 0.9, 0.8]}}]}, "notes_on_the_results": {"doubts": ["This four-layer slab takes a slight (2×1) distortion, which is calculated and not a measured one.", "The face has rearranged under the bound molecule, in that 3 of its Si–Si bonds parted. The binding includes that, and no barrier to it was searched for."]}, "run_times": ["placing of the adsorbate's starts, by geometry alone: 16 s on 4 vCPUs (Intel Xeon).", "relaxations with a learned potential, and not DFT, 2 runs (141 atoms): 4 to 49 s each on one shared H100.", "anneals by molecular dynamics, and relaxations with a learned potential, and not DFT, 3 runs (141 atoms): 39 to 68 s each on one shared H100.", "search for poses with the learned potential PET-MAD-S 1.6.0 and D3 (141 atoms): 1,719 s on 16 vCPUs (AMD EPYC).", "r²SCAN+rVV10 relaxation, with the learned potential PET-MAD choosing the steps, 10 runs (96 to 141 atoms): 187 to 1,650 s each on 16 vCPUs (AMD EPYC, Intel Xeon).", "r²SCAN+rVV10 single point, with a search for lower electronic states, 10 runs (96 to 141 atoms): 1,222 to 5,833 s each on 16 vCPUs (AMD EPYC, Intel Xeon).", "r²SCAN+rVV10 relaxation of a molecule in the DFT code, with the learned potential PET-MAD choosing the steps (45 atoms): 133 s on 16 vCPUs (AMD EPYC).", "r²SCAN+rVV10 single point of a molecule in the DFT code, with a search for lower electronic states (45 atoms): 87 s on 16 vCPUs (AMD EPYC).", "search for the step's paths with the learned potential PET-MAD and D3(BJ), 2 runs (141 atoms): 4,395 to 4,696 s each on 32 vCPUs (AMD EPYC).", "r²SCAN+rVV10 search for saddles and their ends in the DFT code, with the learned potential PET-MAD choosing the steps, 2 runs (141 atoms): 7,163 to 25,899 s each on 32 vCPUs (Intel Xeon).", "rev-vdW-DF2 single point of a molecule in the DFT code, with a search for lower electronic states (45 atoms): 51 s on 16 vCPUs (AMD EPYC).", "optB88-vdW single point of a molecule in the DFT code, with a search for lower electronic states (45 atoms): 54 s on 16 vCPUs (AMD EPYC).", "RPBE single point of a molecule in the DFT code, with a search for lower electronic states (45 atoms): 47 s on 16 vCPUs (AMD EPYC).", "rev-vdW-DF2 single point, with a search for lower electronic states, 2 runs (96 to 141 atoms): 304 to 2,479 s each on 16 vCPUs (AMD EPYC, Intel Xeon).", "optB88-vdW single point, with a search for lower electronic states, 2 runs (96 to 141 atoms): 551 to 1,097 s each on 16 vCPUs (AMD EPYC, Intel Xeon).", "RPBE single point, with a search for lower electronic states, 2 runs (96 to 141 atoms): 419 to 1,442 s each on 16 vCPUs (Intel Xeon).", "rev-vdW-DF2 single points on 3 structures in the DFT code, with a search for lower electronic states, 2 runs (141 atoms): 1,862 to 5,595 s each on 16 vCPUs (AMD EPYC, Intel Xeon).", "optB88-vdW single points on 3 structures in the DFT code, with a search for lower electronic states, 2 runs (141 atoms): 2,257 to 2,597 s each on 16 vCPUs (AMD EPYC).", "RPBE single points on 3 structures in the DFT code, with a search for lower electronic states, 2 runs (141 atoms): 1,511 to 4,526 s each on 16 vCPUs (AMD EPYC, Intel Xeon).", "r²SCAN+rVV10 force constants by finite differences in the DFT code, 44 runs (45 to 141 atoms): 1,139 to 10,374 s each on 16 vCPUs (AMD EPYC, Intel Xeon)."]}